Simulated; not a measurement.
{"formula": "Ca3Pd2Si4", "space_group": "C2/m", "property": "plasma frequency and Fermi velocity", "method": {"name": "r²SCAN", "program": "The DFT code and BoltzTraP2 26.3.1", "known_error": "In our tests on 28 metals, its plasma frequencies missed the measured ones by 13% in the median and were mostly too high, most of all in the magnets Fe and FeSn, at 1.7 and 2.6 times the measured."}, "notes": ["BoltzTraP2 interpolated the bands from 853 irreducible k-points. The sums over the Fermi surface are at 300 K, without spin–orbit coupling. The plasma frequency is Drude's, unscreened. All electrons are taken to have one mean free path λ, which isn't calculated. Correlations that make electrons heavier are left out."], "structure": {"cell": {"a": 10.524, "b": 4.196, "c": 8.317, "beta": 103.96}, "sites": [["Ca", "2a", 0, 0, 0], ["Ca", "4i", 0.3785, 0, 0.3017], ["Pd", "4i", 0.3234, 0, 0.6573], ["Si", "4i", 0.0972, 0, 0.4306], ["Si", "4i", 0.279, 0, 0.9317]], "relaxed_in": "r²SCAN", "starting_structure": "a calculated one from the Alexandria database"}, "values": {"plasma_frequency_eV": 3.62, "rms_fermi_velocity_1e5_m_per_s": 4.62, "resistivity_times_mean_free_path_1e-16_ohm_m2": 19.3, "lowest_plasma_frequency_eV": 1.8, "highest_plasma_frequency_eV": 4.95, "resistivity_times_mean_free_path_along_best_axis_1e-16_ohm_m2": 10.9, "resistivity_times_mean_free_path_along_worst_axis_1e-16_ohm_m2": 56.8}, "ground_state": {"method": "r²SCAN", "program": "dft", "energy_above_hull_meV_per_atom": 97, "magnetic_order": "none"}, "notes_on_the_results": {"notes": ["The plasma frequency is 4.95 eV along b, 3.41 at 9° from [10−1] and 1.80 at 23° from [101], with a root mean square of 3.62. On their own k-mesh, these sums have 0.47 states per eV and atom at the Fermi level.", "The resistivity times λ is 10.9 × 10⁻¹⁶ Ω m² along b, 21.7 at 11° from [10−1] and 56.8 at 22° from the normal to the ab plane, with a harmonic mean of 19.3."]}, "run_times": {"this_property": ["r²SCAN single point with band energies, 5 runs (9 atoms, 240 k-points): from 7 s (bands at 134 k-points) to 12 s (bands at 853 k-points) on 16 vCPUs (AMD EPYC), summing to 53 s.", "BoltzTraP2, band interpolation and Boltzmann transport, 3 runs (9 atoms, 5 bands): from 3 s (134 irreducible k-points) to 6 s (853 irreducible k-points) on 4 vCPUs (Intel Xeon), summing to 12 s.", "Together these used 15 vCPU-minutes."]}}